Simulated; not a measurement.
{"formula": "YMoN3", "space_group": "C2/c", "property": "surface energy and band edges", "of": {"face": "(1 1 0)", "termination": "half a plane of N, with Y at 0.61 Å beneath it as cut"}, "method": {"name": "r²SCAN on a slab, with HSE06 for the band edges that are marked so", "program": "dft", "known_error": "In our tests on ten faces, ionisation energies were on average 0.4 eV off in HSE06 and 0.8 in r²SCAN, and up to 1.1 and 1.7 too low (MgO), and seven faces' affinities 0.3 and 0.4 eV off on average, and up to 0.9 and 1.2; the surface energy is untested."}, "notes": ["The band edges are the crystal's own, and leave out the face's states in the gap.", "The cut leaves half of one plane on each side, and a face that ends in a whole plane can have very different values.", "The cut breaks 13.9 Y–N (2.35 to 2.42 Å) bonds per nm², for the two new faces together.", "The slab is bare and stoichiometric. A learned potential (PET-OMat) chose its cut and starting positions, from which r²SCAN relaxed it, with its middle held. A reconstruction may have been missed.", "The remaining notes are on the crystal's structure and ground state.", "The gap in r²SCAN is typically 20 to 30% too narrow, by our tests."], "caution": "Some of these results are doubtful; see the notes after them.", "values": {"surface_energy_J_per_m2": 1.08, "ionisation_energy_eV": 5.85, "electron_affinity_eV": 3.53, "ionisation_energy_hse06_eV": 6.29, "electron_affinity_hse06_eV": 3.31, "gap_at_face_eV": 1.86, "filled_surface_states_above_valence_top_eV": 0.46, "tensile_surface_stress_averaged_over_directions_N_per_m": 1.1, "outer_atoms_move_out_from_slab_middle_A": {"N": -0.11}}, "structure": {"cell": {"a": 10.927, "b": 9.396, "c": 6.2, "beta": 110.74}, "sites": [["Y", "4e", 0, 0.0872, 0.25], ["Y", "4e", 0, 0.6981, 0.25], ["Mo", "8f", 0.2097, 0.4078, 0.2358], ["N", "8f", 0.1107, 0.1116, 0.6523], ["N", "8f", 0.1344, 0.2415, 0.1517], ["N", "8f", 0.1417, 0.4952, 0.4529]], "relaxed_in": "r²SCAN", "starting_structure": "a calculated one from the Materials Project", "slab": {"atoms": 60, "thickness_A": 20.7, "surface_cell": {"a": 6.2, "b": 7.21, "gamma": 74.4}}}, "ground_state": {"method": "r²SCAN", "program": "dft", "energy_above_hull_meV_per_atom": 0, "magnetic_order": "none"}, "notes_on_the_results": {"notes": ["The surface stress isn't converged with thickness: a thinner slab gives 0.6 N/m.", "Another cut of this face, which the learned potential puts about as low or lower, wasn't calculated to the end or failed a check."]}, "run_times": {"this_property": ["The learned potential PET-OMat, first guess at the structure, which DFT may not use (20 atoms): 10 s on 4 vCPUs (AMD EPYC).", "The learned potential PET-OMat, screening and relaxations of candidate slabs, 3 runs (at most 128 atoms): from 2.6 min (1 face) to 13 min (14 faces) on 16 vCPUs (AMD EPYC), summing to 18 min.", "r²SCAN relaxation in a fixed cell, 9 runs (cell with vacuum): from 20 s (40 atoms, 9 k-points, 8 steps) to 54 s (100 atoms, 6 k-points, 4 steps) on 16 vCPUs (AMD EPYC), summing to 5.5 min.", "r²SCAN single point, 10 runs (cell with vacuum): from 12 s (40 atoms, 9 k-points) to 46 s (100 atoms, 8 k-points) on 16 vCPUs (AMD EPYC), summing to 3.3 min.", "r²SCAN single point, 6 runs: from 12 s (20 atoms, 45 k-points) to 35 s (40 atoms, 4 k-points, cell with vacuum) on 4 vCPUs (AMD EPYC), summing to 2.3 min.", "r²SCAN single point with band energies, 4 runs (cell with vacuum): from 30 s (60 atoms, 9 k-points, bands at 20 k-points) to 90 s (100 atoms, 8 k-points, bands at 17 k-points) on 16 vCPUs (AMD EPYC), summing to 3.2 min.", "r²SCAN single point with band energies, 2 runs (20 atoms, bands at 1 k-point): 10 s (36 k-points) and 10 s (30 k-points) on 4 vCPUs (AMD EPYC).", "HSE06 single point with band energies (20 atoms, 36 k-points, bands at 5 k-points): 26 s on 16 vCPUs (AMD EPYC).", "HSE06 single point, 4 runs (4 k-points, cell with vacuum): from 6.9 min (40 atoms) to 15 min (60 atoms) on 16 vCPUs (AMD EPYC), summing to 44 min.", "Together these used 20 vCPU-hours.", "These runs were for 5 cuts of its faces together."]}}